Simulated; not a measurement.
{"formula": "Ba2MgZn3Sn4", "space_group": "P-4m2", "property": "plasma frequency and Fermi velocity", "method": {"name": "r²SCAN", "program": "The DFT code and BoltzTraP2 26.3.1", "known_error": "In our tests on 28 metals, its plasma frequencies missed the measured ones by 13% in the median and were mostly too high, most of all in the magnets Fe and FeSn, at 1.7 and 2.6 times the measured."}, "notes": ["BoltzTraP2 interpolated the bands from 8980 irreducible k-points. The sums over the Fermi surface are at 300 K, without spin–orbit coupling. The plasma frequency is Drude's, unscreened. All electrons are taken to have one mean free path λ, which isn't calculated. Correlations that make electrons heavier are left out."], "structure": {"cell": {"a": 4.764, "c": 11.633}, "sites": [["Ba", "2g", 0, 0.5, 0.2521], ["Mg", "1a", 0, 0, 0], ["Zn", "1b", 0.5, 0.5, 0], ["Zn", "2g", 0, 0.5, 0.6326], ["Sn", "1c", 0.5, 0.5, 0.5], ["Sn", "1d", 0, 0, 0.5], ["Sn", "2g", 0, 0.5, 0.8632]], "relaxed_in": "r²SCAN", "starting_structure": "a calculated one from the Alexandria database"}, "values": {"plasma_frequency_eV": 4.35, "rms_fermi_velocity_1e5_m_per_s": 9.5, "resistivity_times_mean_free_path_1e-16_ohm_m2": 28.0, "lowest_plasma_frequency_eV": 1.21, "highest_plasma_frequency_eV": 5.25, "resistivity_times_mean_free_path_along_best_axis_1e-16_ohm_m2": 19.7, "resistivity_times_mean_free_path_along_worst_axis_1e-16_ohm_m2": 183}, "ground_state": {"method": "r²SCAN", "program": "dft", "energy_above_hull_meV_per_atom": 8, "magnetic_order": "none"}, "notes_on_the_results": {"notes": ["The plasma frequency is 5.25 eV in the ab plane and 1.21 along c, with a root mean square of 4.35. On their own k-mesh, these sums have 0.21 states per eV and atom at the Fermi level.", "The resistivity times λ is 19.7 × 10⁻¹⁶ Ω m² in the ab plane and 183 along c, with a harmonic mean of 28.0."]}, "run_times": {"this_property": ["r²SCAN single point with band energies (10 atoms, 192 k-points, bands at 40 k-points): 32 s on 4 vCPUs (AMD EPYC).", "r²SCAN single point with band energies, 16 runs (10 atoms, 192 k-points): from 16 s (bands at 90 k-points) to 2.7 min (bands at 2,245 k-points) on 16 vCPUs (AMD EPYC), summing to 17 min.", "BoltzTraP2, band interpolation and Boltzmann transport, 5 runs (10 atoms, 6 bands): from 7 s (40 irreducible k-points) to 13 s (1,260 irreducible k-points) on 4 vCPUs (AMD EPYC), summing to 47 s.", "BoltzTraP2, band interpolation and Boltzmann transport, 2 runs (10 atoms, 6 bands): 67 s (3,410 irreducible k-points) and 5.8 min (8,980 irreducible k-points) on 32 vCPUs.", "Together these used 8.3 vCPU-hours."]}}